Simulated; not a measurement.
{"formula": "Tl3AgMo2O8", "space_group": "P-3m1", "property": "effective masses", "method": {"name": "r²SCAN without spin–orbit coupling or phonons, as the bare bands' conductivity masses, averaged over each edge's carriers at 300 K", "program": "The DFT code and BoltzTraP2 26.3.1", "known_error": "We have no test on bands as narrow as its holes', whose masses depend strongly on the functional, and whose real carriers often hop as small polarons, while in our tests the electrons' masses of 12 semiconductors were 8% off HSE06's."}, "notes": ["A carrier's mass is the harmonic mean over directions.", "The distance to the next band is the least at one k-point, among the states within 0.1 eV of the edge.", "Spin–orbit coupling on its heavy atoms can change the masses markedly.", "The remaining notes are on the crystal's structure and ground state.", "r²SCAN puts Cu's and Ag's filled d levels too high, so such a compound's gap is typically 0.8 to 1.5 eV too narrow, and can close.", "With spin–orbit coupling a gap in r²SCAN is usually too narrow, so it needn't be nearer the real one than the gap without."], "values": {"electron_mass_mₑ": 2.1, "electron_masses_by_direction_mₑ": {"in the ab plane": 2.0, "along c": 2.3}, "electron_density_of_states_mass_mₑ": 2.8, "effective_density_of_conduction_states_at_300_K_per_cm3": 1.2e+20, "conduction_bottom_at": "H", "distance_to_the_next_conduction_band_eV": 0.12, "hole_mass_mₑ": 11, "hole_masses_by_direction_mₑ": {"in the ab plane": 14, "along c": 8.2}, "hole_density_of_states_mass_mₑ": 12, "effective_density_of_valence_states_at_300_K_per_cm3": 1e+21, "valence_top_at": "Γ", "distance_to_the_next_valence_band_eV": 0.0}, "structure": {"cell": {"a": 6.043, "c": 7.843}, "sites": [["Tl", "1a", 0, 0, 0], ["Tl", "2d", "1/3", "2/3", 0.3398], ["Ag", "1b", 0, 0, 0.5], ["Mo", "2d", "1/3", "2/3", 0.7948], ["O", "2d", "1/3", "2/3", 0.0198], ["O", "6i", 0.1743, 0.8257, 0.7161]], "relaxed_in": "r²SCAN", "starting_structure": "a calculated one from the Alexandria database"}, "ground_state": {"method": "r²SCAN", "program": "dft", "energy_above_hull_meV_per_atom": 0, "magnetic_order": "none"}, "run_times": {"this_property": ["r²SCAN single point with band energies, 2 runs (14 atoms, 36 k-points): 14 s (bands at 19 k-points) and 15 s (bands at 38 k-points) on 4 vCPUs (Intel Xeon).", "r²SCAN single point with band energies, 4 runs (14 atoms, 36 k-points): from 14 s (bands at 131 k-points) to 31 s (bands at 320 k-points) on 16 vCPUs (Intel Xeon), summing to 86 s.", "BoltzTraP2, band interpolation and Boltzmann transport (14 atoms, 6 bands, 376 irreducible k-points): 13 s on 4 vCPUs (Intel Xeon).", "Together these used 26 vCPU-minutes."]}}